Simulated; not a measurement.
{"formula": "Sr3CoIrO6", "space_group": "C2/c", "property": "shifts of the vibrations at Γ with pressure", "method": {"name": "harmonic modes at Γ, from force constants by displacements in r²SCAN+U, in cells with 2% less and more volume, with the shape and atoms relaxed, in the same magnetic order", "program": "The DFT code, with our own scripts for the modes and their slopes", "known_error": "We haven't tested a magnet's slopes against measurement, but in 14 insulators without moments, half of 62 measured slopes, all under 10 cm⁻¹ per GPa, were met within 0.4."}, "notes": ["A Grüneisen parameter is −d ln ν/d ln V, and a slope is that times the frequency over the bulk modulus, both at zero pressure and 0 K.", "In our tests, two codes' Grüneisen parameters differed by up to 0.15 for lines above 170 cm⁻¹, and mostly by up to 0.4 for those from 90 to 150, and none under 90 was compared. For a line near 90 cm⁻¹ that pressure softens fast, they were −5.9 and −4.4.", "Polar modes are taken at their transverse frequencies.", "The cell's angles change too, so the axes' changes needn't add up to the volume's.", "The values leave out spin–orbit coupling.", "The remaining notes are on the crystal's structure and ground state.", "The magnetic orders were compared without spin–orbit coupling, which is strong on Ir, and can change which is lowest.", "r²SCAN+U can choose the wrong magnetic order, or give one to a crystal that really has none.", "With a U, an order of the d orbitals can distort a crystal far more than it really does."], "caution": "Some of these results are doubtful; see the notes after them.", "values": {"highest_mode_slope_cm-1_per_GPa": 4.2, "highest_mode_gruneisen_parameter": 0.76, "least_gruneisen_parameter_of_modes_from_50_cm-1": 0.6, "modes": [{"frequency_cm-1": 70, "symmetry": "Bg", "allowed_in": "Raman", "gruneisen_parameter": 4.6, "slope_cm-1_per_GPa": 2.7, "kinetic_energy_and_motion": "Co 58%, Sr 28%"}, {"frequency_cm-1": 102, "symmetry": "Bu", "allowed_in": "infrared", "gruneisen_parameter": 1.9, "slope_cm-1_per_GPa": 1.6, "kinetic_energy_and_motion": "Ir 43%, Co 37%"}, {"frequency_cm-1": 114, "symmetry": "Ag", "allowed_in": "Raman", "gruneisen_parameter": 2.5, "slope_cm-1_per_GPa": 2.5, "kinetic_energy_and_motion": "Sr 55%, Co 40%"}, {"frequency_cm-1": 115, "symmetry": "Au", "allowed_in": "infrared", "gruneisen_parameter": 1.9, "slope_cm-1_per_GPa": 1.9, "kinetic_energy_and_motion": "Sr 83%"}, {"frequency_cm-1": 116, "symmetry": "Bu", "allowed_in": "infrared", "gruneisen_parameter": 2.2, "slope_cm-1_per_GPa": 2.2, "kinetic_energy_and_motion": "Sr 66%, Ir 25%"}, {"frequency_cm-1": 117, "symmetry": "Bg", "allowed_in": "Raman", "gruneisen_parameter": 1.9, "slope_cm-1_per_GPa": 1.9, "kinetic_energy_and_motion": "Sr 96%"}, {"frequency_cm-1": 123, "symmetry": "Bu", "allowed_in": "infrared", "gruneisen_parameter": 1.9, "slope_cm-1_per_GPa": 2.0, "kinetic_energy_and_motion": "Sr 92%"}, {"frequency_cm-1": 124, "symmetry": "Ag", "allowed_in": "Raman", "gruneisen_parameter": 2.1, "slope_cm-1_per_GPa": 2.2, "kinetic_energy_and_motion": "Sr 98%"}, {"frequency_cm-1": 126, "symmetry": "Au", "allowed_in": "infrared", "gruneisen_parameter": 1.1, "slope_cm-1_per_GPa": 1.1, "kinetic_energy_and_motion": "Ir 67%, Sr 20%"}, {"frequency_cm-1": 130, "symmetry": "Bg", "allowed_in": "Raman", "gruneisen_parameter": 1.7, "slope_cm-1_per_GPa": 1.9, "kinetic_energy_and_motion": "Sr 89%"}, {"frequency_cm-1": 131, "symmetry": "Bu", "allowed_in": "infrared", "gruneisen_parameter": 2.5, "slope_cm-1_per_GPa": 2.8, "kinetic_energy_and_motion": "Sr 54%, Ir 22%, Co 20%"}, {"frequency_cm-1": 133, "symmetry": "Ag", "allowed_in": "Raman", "gruneisen_parameter": 1.1, "slope_cm-1_per_GPa": 1.2, "kinetic_energy_and_motion": "Sr 67%, Co 29%"}, {"frequency_cm-1": 141, "symmetry": "Bu", "allowed_in": "infrared", "gruneisen_parameter": 2.0, "slope_cm-1_per_GPa": 2.4, "kinetic_energy_and_motion": "Sr 38%, Ir 32%, Co 23%"}, {"frequency_cm-1": 142, "symmetry": "Au", "allowed_in": "infrared", "gruneisen_parameter": 0.6, "slope_cm-1_per_GPa": 0.7, "kinetic_energy_and_motion": "Ir 54%, Sr 36%"}, {"frequency_cm-1": 145, "symmetry": "Au", "allowed_in": "infrared", "gruneisen_parameter": 2.1, "slope_cm-1_per_GPa": 2.6, "kinetic_energy_and_motion": "Co 47%, Ir 29%, Sr 21%"}, {"frequency_cm-1": 157, "symmetry": "Bg", "allowed_in": "Raman", "gruneisen_parameter": 2.2, "slope_cm-1_per_GPa": 2.9, "kinetic_energy_and_motion": "Sr 79%, Co 18%"}, {"frequency_cm-1": 158, "symmetry": "Ag", "allowed_in": "Raman", "gruneisen_parameter": 2.4, "slope_cm-1_per_GPa": 3.2, "kinetic_energy_and_motion": "Sr 80%"}, {"frequency_cm-1": 169, "symmetry": "Bg", "allowed_in": "Raman", "gruneisen_parameter": 1.8, "slope_cm-1_per_GPa": 2.6, "kinetic_energy_and_motion": "Sr 69%, Co 23%"}, {"frequency_cm-1": 170, "symmetry": "Bu", "allowed_in": "infrared", "gruneisen_parameter": 2.11, "slope_cm-1_per_GPa": 3.0, "kinetic_energy_and_motion": "Sr 59%, Ir 20%"}, {"frequency_cm-1": 171, "symmetry": "Au", "allowed_in": "infrared", "gruneisen_parameter": 2.23, "slope_cm-1_per_GPa": 3.2, "kinetic_energy_and_motion": "Sr 51%, Co 29%"}, {"frequency_cm-1": 179, "symmetry": "Ag", "allowed_in": "Raman", "gruneisen_parameter": 2.51, "slope_cm-1_per_GPa": 3.8, "kinetic_energy_and_motion": "Sr 64%, O 33%"}, {"frequency_cm-1": 185, "symmetry": "Bg", "allowed_in": "Raman", "gruneisen_parameter": 2.76, "slope_cm-1_per_GPa": 4.3, "kinetic_energy_and_motion": "O 83%"}, {"frequency_cm-1": 186, "symmetry": "Au", "allowed_in": "infrared", "gruneisen_parameter": 2.08, "slope_cm-1_per_GPa": 3.3, "kinetic_energy_and_motion": "Sr 77%, Ir 15%"}, {"frequency_cm-1": 188, "symmetry": "Bu", "allowed_in": "infrared", "gruneisen_parameter": 2.29, "slope_cm-1_per_GPa": 3.6, "kinetic_energy_and_motion": "Sr 83%"}, {"frequency_cm-1": 193, "symmetry": "Au", "allowed_in": "infrared", "gruneisen_parameter": 1.74, "slope_cm-1_per_GPa": 2.8, "kinetic_energy_and_motion": "Sr 66%, Ir 27%"}, {"frequency_cm-1": 194, "symmetry": "Bg", "allowed_in": "Raman", "gruneisen_parameter": 1.66, "slope_cm-1_per_GPa": 2.7, "kinetic_energy_and_motion": "Sr 50%, Co 27%, O 23%"}, {"frequency_cm-1": 200, "symmetry": "Ag", "allowed_in": "Raman", "gruneisen_parameter": 2.7, "slope_cm-1_per_GPa": 4.6, "kinetic_energy_and_motion": "O 70%, Sr 30%"}, {"frequency_cm-1": 203, "symmetry": "Bg", "allowed_in": "Raman", "gruneisen_parameter": 1.79, "slope_cm-1_per_GPa": 3.1, "kinetic_energy_and_motion": "Sr 67%, O 26%"}, {"frequency_cm-1": 211, "symmetry": "Bg", "allowed_in": "Raman", "gruneisen_parameter": 2.54, "slope_cm-1_per_GPa": 4.5, "kinetic_energy_and_motion": "O 93%"}, {"frequency_cm-1": 227, "symmetry": "Ag", "allowed_in": "Raman", "gruneisen_parameter": 2.68, "slope_cm-1_per_GPa": 5.1, "kinetic_energy_and_motion": "O 98%"}, {"frequency_cm-1": 244, "symmetry": "Bu", "allowed_in": "infrared", "gruneisen_parameter": 1.11, "slope_cm-1_per_GPa": 2.3, "kinetic_energy_and_motion": "Co 67%, Ir 17%"}, {"frequency_cm-1": 255, "symmetry": "Bg", "allowed_in": "Raman", "gruneisen_parameter": 1.47, "slope_cm-1_per_GPa": 3.2, "kinetic_energy_and_motion": "O 70%, Co 27%"}, {"frequency_cm-1": 255, "symmetry": "Ag", "allowed_in": "Raman", "gruneisen_parameter": 1.82, "slope_cm-1_per_GPa": 3.9, "kinetic_energy_and_motion": "O 88%; stretches Co–O"}, {"frequency_cm-1": 275, "symmetry": "Bu", "allowed_in": "infrared", "gruneisen_parameter": 1.8, "slope_cm-1_per_GPa": 4.2, "kinetic_energy_and_motion": "O 97%"}, {"frequency_cm-1": 290, "symmetry": "Bu", "allowed_in": "infrared", "gruneisen_parameter": 1.43, "slope_cm-1_per_GPa": 3.5, "kinetic_energy_and_motion": "O 92%"}, {"frequency_cm-1": 302, "symmetry": "Au", "allowed_in": "infrared", "gruneisen_parameter": 1.49, "slope_cm-1_per_GPa": 3.8, "kinetic_energy_and_motion": "O 99%"}, {"frequency_cm-1": 306, "symmetry": "Bg", "allowed_in": "Raman", "gruneisen_parameter": 1.06, "slope_cm-1_per_GPa": 2.7, "kinetic_energy_and_motion": "O 97%"}, {"frequency_cm-1": 307, "symmetry": "Au", "allowed_in": "infrared", "gruneisen_parameter": 1.37, "slope_cm-1_per_GPa": 3.5, "kinetic_energy_and_motion": "O 98%"}, {"frequency_cm-1": 317, "symmetry": "Bu", "allowed_in": "infrared", "gruneisen_parameter": 1.13, "slope_cm-1_per_GPa": 3.0, "kinetic_energy_and_motion": "O 87%"}, {"frequency_cm-1": 322, "symmetry": "Au", "allowed_in": "infrared", "gruneisen_parameter": 1.48, "slope_cm-1_per_GPa": 4.0, "kinetic_energy_and_motion": "O 89%; stretches Co–O"}, {"frequency_cm-1": 340, "symmetry": "Ag", "allowed_in": "Raman", "gruneisen_parameter": 0.87, "slope_cm-1_per_GPa": 2.5, "kinetic_energy_and_motion": "O 98%"}, {"frequency_cm-1": 343, "symmetry": "Ag", "allowed_in": "Raman", "gruneisen_parameter": 0.64, "slope_cm-1_per_GPa": 1.9, "kinetic_energy_and_motion": "O 98%"}, {"frequency_cm-1": 347, "symmetry": "Bg", "allowed_in": "Raman", "gruneisen_parameter": 1.22, "slope_cm-1_per_GPa": 3.6, "kinetic_energy_and_motion": "O 83%, Co 17%; stretches Co–O"}, {"frequency_cm-1": 355, "symmetry": "Bu", "allowed_in": "infrared", "gruneisen_parameter": 1.07, "slope_cm-1_per_GPa": 3.2, "kinetic_energy_and_motion": "O 88%"}, {"frequency_cm-1": 356, "symmetry": "Au", "allowed_in": "infrared", "gruneisen_parameter": 1.28, "slope_cm-1_per_GPa": 3.9, "kinetic_energy_and_motion": "O 96%"}, {"frequency_cm-1": 375, "symmetry": "Bg", "allowed_in": "Raman", "gruneisen_parameter": 0.78, "slope_cm-1_per_GPa": 2.5, "kinetic_energy_and_motion": "O 97%"}, {"frequency_cm-1": 378, "symmetry": "Bu", "allowed_in": "infrared", "gruneisen_parameter": 0.91, "slope_cm-1_per_GPa": 2.9, "kinetic_energy_and_motion": "O 93%"}, {"frequency_cm-1": 387, "symmetry": "Au", "allowed_in": "infrared", "gruneisen_parameter": 0.92, "slope_cm-1_per_GPa": 3.0, "kinetic_energy_and_motion": "O 93%"}, {"frequency_cm-1": 399, "symmetry": "Bu", "allowed_in": "infrared", "gruneisen_parameter": 0.89, "slope_cm-1_per_GPa": 3.0, "kinetic_energy_and_motion": "O 93%; stretches Co–O"}, {"frequency_cm-1": 436, "symmetry": "Ag", "allowed_in": "Raman", "gruneisen_parameter": 0.88, "slope_cm-1_per_GPa": 3.2, "kinetic_energy_and_motion": "O 100%; stretches Co–O"}, {"frequency_cm-1": 481, "symmetry": "Au", "allowed_in": "infrared", "gruneisen_parameter": 0.81, "slope_cm-1_per_GPa": 3.3, "kinetic_energy_and_motion": "O 93%; stretches Co–O"}, {"frequency_cm-1": 505, "symmetry": "Bu", "allowed_in": "infrared", "gruneisen_parameter": 1.3, "slope_cm-1_per_GPa": 5.6, "kinetic_energy_and_motion": "O 88%; stretches Ir–O"}, {"frequency_cm-1": 515, "symmetry": "Au", "allowed_in": "infrared", "gruneisen_parameter": 1.23, "slope_cm-1_per_GPa": 5.4, "kinetic_energy_and_motion": "O 89%; stretches Ir–O"}, {"frequency_cm-1": 529, "symmetry": "Bu", "allowed_in": "infrared", "gruneisen_parameter": 1.2, "slope_cm-1_per_GPa": 5.4, "kinetic_energy_and_motion": "O 89%; stretches Ir–O"}, {"frequency_cm-1": 547, "symmetry": "Au", "allowed_in": "infrared", "gruneisen_parameter": 1.23, "slope_cm-1_per_GPa": 5.7, "kinetic_energy_and_motion": "O 91%; stretches Ir–O"}, {"frequency_cm-1": 561, "symmetry": "Bg", "allowed_in": "Raman", "gruneisen_parameter": 0.76, "slope_cm-1_per_GPa": 3.6, "kinetic_energy_and_motion": "O 100%; stretches Ir–O"}, {"frequency_cm-1": 571, "symmetry": "Bu", "allowed_in": "infrared", "gruneisen_parameter": 1.08, "slope_cm-1_per_GPa": 5.2, "kinetic_energy_and_motion": "O 91%; stretches Ir–O"}, {"frequency_cm-1": 574, "symmetry": "Ag", "allowed_in": "Raman", "gruneisen_parameter": 0.92, "slope_cm-1_per_GPa": 4.5, "kinetic_energy_and_motion": "O 100%; stretches Ir–O"}, {"frequency_cm-1": 574, "symmetry": "Au", "allowed_in": "infrared", "gruneisen_parameter": 1.02, "slope_cm-1_per_GPa": 5.0, "kinetic_energy_and_motion": "O 91%; stretches Ir–O"}, {"frequency_cm-1": 595, "symmetry": "Bg", "allowed_in": "Raman", "gruneisen_parameter": 1.04, "slope_cm-1_per_GPa": 5.2, "kinetic_energy_and_motion": "O 100%; stretches Ir–O"}, {"frequency_cm-1": 600, "symmetry": "Ag", "allowed_in": "Raman", "gruneisen_parameter": 1.06, "slope_cm-1_per_GPa": 5.4, "kinetic_energy_and_motion": "O 99%; stretches Ir–O"}, {"frequency_cm-1": 626, "symmetry": "Bg", "allowed_in": "Raman", "gruneisen_parameter": 0.83, "slope_cm-1_per_GPa": 4.4, "kinetic_energy_and_motion": "O 100%; stretches Ir–O"}, {"frequency_cm-1": 649, "symmetry": "Ag", "allowed_in": "Raman", "gruneisen_parameter": 0.76, "slope_cm-1_per_GPa": 4.2, "kinetic_energy_and_motion": "O 100%; stretches Ir–O"}], "bulk_modulus_GPa": 118, "percent_change_of_axes_for_1_percent_of_volume": {"a": 0.35, "b": 0.35, "c": 0.3}}, "structure": {"cell": {"a": 9.39, "b": 9.62, "c": 6.605, "beta": 93.19}, "sites": [["Sr", "4e", 0, 0.113, 0.25], ["Sr", "8f", 0.1822, 0.4308, 0.3826], ["Co", "4e", 0, 0.7436, 0.25], ["Ir", "4c", 0.25, 0.25, 0], ["O", "8f", 0.0564, 0.3453, 0.0289], ["O", "8f", 0.1267, 0.0889, 0.9073], ["O", "8f", 0.2289, 0.3189, 0.7141]], "relaxed_in": "r²SCAN+U (U = 2.3 eV on Co)", "starting_structure": "a calculated one from the Materials Cloud three-dimensional crystals database, as copied in the data set Massive Atomic Diversity"}, "ground_state": {"method": "r²SCAN+U", "program": "dft", "energy_above_hull_meV_per_atom": 0, "magnetic_order": "ferromagnetic", "kind_of_order_is_decided_in_this_method": false}, "notes_on_the_results": {"notes": ["Those differ slightly, which adds to the error of any difference between the runs, and can by itself fail a check.", "A separate calculation of its harmonic spectrum, by frozen waves, found no imaginary mode at its own wavevectors.", "The remaining notes are on the crystal's structure and ground state.", "The crystal's relaxation began in space group R-3c with 22 atoms in the primitive cell, and didn't keep that symmetry.", "The magnetic order is undecided, since the lowest states are too close to rank with confidence.", "The crystal has moments on Ir, which has no U, and in our tests on such compounds the gap in r²SCAN+U was typically a third of HSE06's."]}, "run_times": {"this_property": ["r²SCAN+U relaxation in a fixed cell, 7 runs (22 atoms, 128 k-points, spin-polarised): from 19 s (1 step) to 65 s (5 steps) on 16 vCPUs (AMD EPYC), summing to 5.3 min.", "r²SCAN+U finite-difference Γ-point phonons with their ground state (22 atoms, 128 k-points, spin-polarised): 77 min on 16 vCPUs (AMD EPYC).", "r²SCAN+U finite-difference Γ-point phonons with their ground state, 2 runs (22 atoms, 128 k-points, spin-polarised): 22 to 23 min each on 16 vCPUs (AMD EPYC).", "Together these used 34 vCPU-hours."]}}